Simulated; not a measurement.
{"formula": "MnAl10", "space_group": "Fd-3m", "property": "surface energy and work function", "of": {"face": "(1 1 1)", "terminations": ["3 Al, with MnAl3 at 0.48 Å beneath it as cut", "3 Al, with 3 Al at 0.27 Å and 6 Al at 0.98 Å beneath it as cut"]}, "method": {"name": "r²SCAN on a slab", "program": "dft", "known_error": "In our r²SCAN tests on four faces of Fe and Ni, work functions were 0.25 to 1.0 eV too low, and Fe's mean surface energy matched measurement; other magnets' are untested."}, "notes": ["The slab was started in the crystal's magnetic order, and no other was tried at the face.", "The surface stress is rough: in our test on one face of a metal, it went from 0.8 to 1.9 N/m with the mesh and the thickness.", "The moments are sizes, for each element's outermost atoms, however deep those lie. Each is within a sphere whose radius is about 0.4 of its atom's shortest bond, so a change in that bond at the face changes the value by that alone.", "The cut breaks 34.0 Al–Al (2.65 to 3.04 Å) and 3.4 Mn–Al (2.53 Å) bonds per nm², for the two new faces together.", "The slab's two sides differ, so its energy and stress are their means, and any pair of numbers is in the order of the terminations.", "The slab is bare and stoichiometric. A learned potential (PET-OMat) chose its cut and starting positions, from which r²SCAN relaxed it, with its middle held. A reconstruction may have been missed, and no other thickness was tried.", "The remaining notes are on the crystal's structure and ground state.", "r²SCAN can give a metal moments that are too large, or that the real one lacks, and can choose the wrong order."], "structure": {"origin_choice": 2, "cell": {"a": 14.267}, "sites": [["Mn", "16c", 0, 0, 0], ["Al", "16d", 0.5, 0.5, 0.5], ["Al", "48f", 0.2628, 0.125, 0.125], ["Al", "96g", 0.0594, 0.0594, 0.8237]], "relaxed_in": "r²SCAN", "starting_structure": "a guess, made by putting other elements into another crystal's structure, and relaxing or resizing it with learned potentials", "slab": {"atoms": 88, "thickness_A": 16.5, "surface_cell": {"a": 10.09, "b": 10.09, "gamma": 120.0}}}, "values": {"mean_surface_energy_J_per_m2": 0.9, "work_function_eV": [4.35, 4.32], "mean_tensile_surface_stress_averaged_over_directions_N_per_m": 2.3, "outer_atoms_move_out_from_slab_middle_A": [{"Al": 0.07}, {"Al": -0.02}], "moment_within_spheres_of_topmost_atoms_μB": [{"Mn": 3.3}, {"Mn": 2.19}], "their_moment_within_spheres_in_the_crystal_μB": [{"Mn": 2.25}, {"Mn": 2.25}]}, "ground_state": {"method": "r²SCAN", "program": "dft", "energy_above_hull_meV_per_atom": 59, "magnetic_order": "ferromagnetic"}, "notes_on_the_results": {"notes": ["Another cut of this face gives 0.99 J/m², as the mean of its two sides."]}, "run_times": {"this_property": ["The learned potential PET-OMat, first guess at the structure, which DFT may not use (44 atoms): 11 s on 4 vCPUs (AMD EPYC).", "The learned potential PET-OMat, screening and relaxations of candidate slabs, 5 runs: from 8 s (at most 96 atoms) to 4.7 min (at most 200 atoms, 5 faces) on 16 vCPUs (AMD EPYC), summing to 10 min.", "r²SCAN relaxation in a fixed cell, 6 runs (spin-polarised, cell with vacuum, 5 steps): from 83 s (88 atoms, 16 k-points) to 4.4 min (132 atoms, 12 k-points) on 16 vCPUs (AMD EPYC), summing to 17 min.", "r²SCAN single point, 9 runs (spin-polarised): from 88 s (88 atoms, 36 k-points, cell with vacuum) to 5.5 min (132 atoms, 24 k-points, cell with vacuum) on 16 vCPUs (AMD EPYC), summing to 28 min.", "Together these used 15 vCPU-hours.", "These runs were for 6 cuts of its faces together."]}}